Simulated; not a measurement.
{"formula": "ZnNi2AsO6", "space_group": "P1", "property": "dielectric response", "method": {"name": "r²SCAN+U (U = 2.4 eV on Ni) finite displacements for the vibrations and the Born charges, by forces and Berry phases, and HSE06 perturbation theory for the electronic permittivity, at 0 K, in its magnetic order", "program": "dft", "known_error": "In our tests of this method on magnetic insulators in which HSE06 gave a value, most of them with a U, the electronic permittivity was typically 5% from the measured one (12 crystals, whose mean errors reached 10%), and the static one typically 7% (15, many measured at room temperature, whose mean errors reached 21%)."}, "notes": ["Perturbation theory here doesn't take r²SCAN with spin, so the electronic permittivity is HSE06's, on the same structure.", "The indices and the reflectance, at normal incidence, hold well below the gap and above the vibrations, and the polarisability is by Clausius and Mossotti's relation. A single permittivity is a mean over directions, and the single index and the reflectance follow from the mean electronic permittivity. The principal indices are listed lowest first, and the birefringence is their spread.", "Tensors have x along a and y in the plane of a and b, and a Born tensor is that of the atom at its site's listed position, with a row for each direction of the field. An element's sites are numbered in the structure's order.", "The listed frequencies are harmonic, at Γ and transverse, with each degenerate set given once. Stability away from Γ wasn't calculated.", "The static permittivity is for a cell that keeps its shape, so it leaves out any part from a piezoelectric strain.", "The remaining notes are on the crystal's structure and ground state.", "In our tests on oxides of divalent Mn or Ni, the gap in r²SCAN with a U was mostly too narrow, by up to 1.8 eV.", "r²SCAN+U can choose the wrong magnetic order, or give one to a crystal that really has none."], "caution": "Some of these results are doubtful; see the notes after them.", "structure": {"cell": {"a": 4.888, "b": 4.946, "c": 5.302, "alpha": 116.77, "beta": 90.06, "gamma": 118.56}, "sites": [["Zn", "1a", 0, 0, 0], ["Ni", "1a", 0.213, 0.4283, 0.6292], ["Ni", "1a", 0.7256, 0.4585, 0.1721], ["As", "1a", 0.5263, 0.0507, 0.5714], ["O", "1a", 0.1585, 0.6006, 0.3846], ["O", "1a", 0.3258, 0.2523, 0.8356], ["O", "1a", 0.422, 0.2279, 0.3734], ["O", "1a", 0.6029, 0.9461, 0.845], ["O", "1a", 0.7815, 0.9437, 0.3626], ["O", "1a", 0.9125, 0.5119, 0.8295]], "relaxed_in": "r²SCAN+U (U = 2.4 eV on Ni)", "starting_structure": "a calculated one from the Alexandria database"}, "values": {"static_permittivity": 12.9, "electronic_permittivity": 5.31, "ionic_permittivity": 7.6, "refractive_index": 2.3, "principal_refractive_indices": [2.131, 2.315, 2.455], "birefringence": 0.324, "reflectance_below_the_gap": 0.156, "electronic_polarisability_Å3_per_formula_unit": 13.6, "static_permittivity_tensor": [[12.2, 0.8, -0.1], [0.8, 12.4, 0.4], [-0.1, 0.4, 14.1]], "electronic_permittivity_tensor": [[5.9, -0.32, -0.14], [-0.32, 5.21, -0.36], [-0.14, -0.36, 4.82]], "born_charges_e": [{"site": "Zn", "mean": 2.54, "tensor": [[2.47, -0.21, -0.06], [-0.06, 2.35, -0.24], [-0.02, -0.05, 2.8]]}, {"site": "Ni1", "mean": 2.22, "tensor": [[2.63, -0.22, 0.18], [0.22, 2.45, 0.07], [-0.22, 0.07, 1.58]]}, {"site": "Ni2", "mean": 2.19, "tensor": [[2.08, 0.1, -0.13], [-0.17, 1.88, -0.12], [-0.08, 0, 2.6]]}, {"site": "As", "mean": 4.57, "tensor": [[5.09, 0.24, 0.12], [0.37, 5.28, 0.87], [-0.09, -0.09, 3.35]]}, {"site": "O1", "mean": -2.0, "tensor": [[-1.39, 0.23, -0.46], [0, -2.89, 0.07], [-0.62, -0.01, -1.71]]}, {"site": "O2", "mean": -1.66, "tensor": [[-2.11, 0.47, -0.21], [-0.1, -1.47, 0.1], [0.02, 0.5, -1.39]]}, {"site": "O3", "mean": -1.76, "tensor": [[-1.89, 0.19, -0.03], [0.21, -1.71, 0.17], [0.24, 0.29, -1.69]]}, {"site": "O4", "mean": -2.06, "tensor": [[-1.98, 0.03, -0.22], [0.14, -2.23, -0.28], [-0.34, 0.02, -1.95]]}, {"site": "O5", "mean": -1.99, "tensor": [[-2.15, -0.27, 0.36], [-0.22, -1.91, -0.26], [0.71, -0.27, -1.93]]}, {"site": "O6", "mean": -2.06, "tensor": [[-2.75, -0.56, 0.46], [-0.39, -1.75, -0.36], [0.4, -0.47, -1.67]]}], "infrared_active_frequencies_cm-1": [128, 193, 201, 222, 229, 242, 283, 302, 315, 346, 357, 375, 385, 398, 442, 446, 456, 473, 544, 548, 561, 570, 576, 617, 668, 675, 707], "permittivity_that_each_adds": [1.27, 0.12, 0.3, 0.71, 0.23, 0.06, 0.36, 0.14, 0.16, 0.41, 0.91, 0.06, 0.24, 0.13, 0.16, 0.23, 0.12, 0.53, 0.27, 0.47, 0.04, 0.1, 0.5, 0.07, 0.0, 0.01, 0.02], "other_optical_frequencies_cm-1": [], "highest_polar_longitudinal_frequency_cm-1": 722}, "ground_state": {"method": "r²SCAN+U", "program": "dft", "energy_above_hull_meV_per_atom": 43, "magnetic_order": "antiferromagnetic"}, "notes_on_the_results": {"notes": ["Of the 7.60 that the ions add to the mean permittivity, 1.27 comes from the vibration at 128 cm⁻¹ (kinetic energy 76% Zn and 12% Ni), 0.91 from that at 357 cm⁻¹ (82% O and 13% Ni) and 0.71 from that at 222 cm⁻¹ (66% Ni, 16% As and 14% O). The polar vibrations' mean frequency, weighted by what each adds and taken over inverse squares, is 234 cm⁻¹.", "The lowest optical vibration's kinetic energy is 76% Zn and 12% Ni, and the highest one's 98% O.", "Where the gap without exact exchange is narrow or closed, as it is here, HSE06's electronic permittivity can be far off.", "For comparison, the crystal was relaxed again and calculated wholly in PBEsol, with a U of 6.2 eV on Ni. Its volume there is 0.6% larger. Its gap on the k-mesh is then 0.51 eV. That gives a mean electronic permittivity of 9.98 and a static one of 18.0, with the lowest vibration at 121 cm⁻¹. That relaxation, and any run in PBEsol with phonons or Berry phases, count in this record's times, but not in its values."]}, "run_times": {"this_property": ["r²SCAN+U finite-difference Γ-point phonons with their ground state (20 atoms, 200 k-points, spin-polarised): 21 min on 16 vCPUs (AMD EPYC).", "r²SCAN+U single point with Berry-phase polarisation, 61 runs (20 atoms, 280 k-points, spin-polarised): 30 s to 2.9 min each on 16 vCPUs, summing to 80 min.", "HSE06 single point (20 atoms, 48 k-points, spin-polarised): 17 min on 16 vCPUs (Intel Xeon).", "HSE06 DFPT permittivity and Born charges with their ground state (20 atoms, 48 k-points, further k-points of its own for the field's response, spin-polarised): 13 min on 32 vCPUs (Intel Xeon).", "PBEsol+U single point, 4 runs (20 atoms, spin-polarised): from 17 s to 21 s (both of those: 60 k-points) on 4 vCPUs, summing to 76 s.", "PBEsol+U single point, 2 runs (20 atoms, spin-polarised): 17 s (192 k-points) and 42 s (200 k-points) on 16 vCPUs.", "PBEsol+U search for the lowest filling of the orbitals, 2 runs (20 atoms, 18 k-points, spin-polarised, light settings): 12 to 23 s each on 4 vCPUs.", "PBEsol+U relaxation (20 atoms, 96 k-points, spin-polarised, 7 steps): 24 s on 16 vCPUs (AMD EPYC).", "PBEsol+U single point with band energies, 2 runs (20 atoms, 200 k-points, spin-polarised): 37 s (bands at 40 k-points) and 42 s (bands at 336 k-points) on 16 vCPUs.", "PBEsol+U DFPT Γ-point phonons, permittivity and Born charges with their ground state (20 atoms, 200 k-points, further k-points of its own for the field's response, spin-polarised): 11 min on 16 vCPUs (Intel Xeon).", "Together these used 42 vCPU-hours."]}}